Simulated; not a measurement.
{"formula": "Ti45Se16", "space_group": "C2/m", "property": "a calculation that gave no result", "of": {"calculation": "harmonic phonons", "settings": {"functional": "r2SCAN", "listed": true}}, "method": {"name": "harmonic phonons, for the crystal as relaxed in r²SCAN", "program": "dft"}, "notes": ["The remaining notes are on the crystal's structure and ground state.", "r²SCAN can give a metal moments that are too large, or that the real one lacks, and can choose the wrong order."], "structure": {"cell": {"a": 35.448, "b": 3.451, "c": 16.431, "beta": 91.44}, "sites": [["Ti", "2a", 0, 0, 0], ["Ti", "4i", 0.0068, 0, 0.7043], ["Ti", "4i", 0.0375, 0, 0.5444], ["Ti", "4i", 0.0869, 0, 0.9487], ["Ti", "4i", 0.088, 0, 0.3728], ["Ti", "4i", 0.1031, 0, 0.1628], ["Ti", "4i", 0.1339, 0, 0.5646], ["Ti", "4i", 0.1796, 0, 0.2942], ["Ti", "4i", 0.1865, 0, 0.7507], ["Ti", "4i", 0.2166, 0, 0.4805], ["Ti", "4i", 0.2201, 0, 0.0142], ["Ti", "4i", 0.2642, 0, 0.6377], ["Ti", "4i", 0.2722, 0, 0.8434], ["Ti", "4i", 0.2899, 0, 0.1163], ["Ti", "4i", 0.2997, 0, 0.4021], ["Ti", "4i", 0.3432, 0, 0.5695], ["Ti", "4i", 0.3564, 0, 0.9707], ["Ti", "4i", 0.3783, 0, 0.1689], ["Ti", "4i", 0.4325, 0, 0.3341], ["Ti", "4i", 0.4404, 0, 0.9415], ["Ti", "4i", 0.4476, 0, 0.7479], ["Ti", "4i", 0.4713, 0, 0.1311], ["Ti", "4i", 0.4794, 0, 0.5909], ["Se", "4i", 0.027, 0, 0.1497], ["Se", "4i", 0.0702, 0, 0.7891], ["Se", "4i", 0.1594, 0, 0.9141], ["Se", "4i", 0.1736, 0, 0.135], ["Se", "4i", 0.2585, 0, 0.2591], ["Se", "4i", 0.3605, 0, 0.3173], ["Se", "4i", 0.3755, 0, 0.7186], ["Se", "4i", 0.4125, 0, 0.5045]], "relaxed_in": "r²SCAN", "starting_structure": "a calculated one from the Materials Project"}, "ground_state": {"method": "r²SCAN", "program": "dft", "energy_above_hull_meV_per_atom": 0, "magnetic_order": "antiferromagnetic"}, "notes_on_the_results": {"notes": ["No spectrum is given, since one of its calculations didn't finish."]}, "run_times": {"this_calculation": ["r²SCAN single point (61 atoms, 96 k-points, spin-polarised): 8.1 min on 16 vCPUs (AMD EPYC).", "r²SCAN single point, 50 runs (spin-polarised): from 12 min (61 atoms, 96 k-points) to 5.0 h (122 atoms, 48 k-points) on 32 vCPUs (Intel Xeon), summing to 50 h.", "r²SCAN single point, out of memory (122 atoms, 48 k-points, spin-polarised): 20 s on 16 vCPUs (Intel Xeon).", "Together these used 1609 vCPU-hours."]}}